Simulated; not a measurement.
{"property": "core-level binding energies and their shifts (XPS)", "surface": "β-Si₃N₄(0001) with 6.0 NH₂ and 6.0 NH per nm²", "species": "BMe3 (trimethylborane), adsorbed whole. Its B is bonded to 1 N of the surface.", "structure_from": "r²SCAN+rVV10 in our DFT code relaxed it, after a search with a learned potential. It's the lowest structure found in which the adsorbate stays whole, and its reactions, which may lead lower, weren't searched for. In that functional it lies at -0.86 eV from the clean slab and the free adsorbate.", "series": ["Core levels after adsorption of compounds of B on β-Si₃N₄(0001) with 6.0 NH₂ and 6.0 NH per nm², changing the ligands", "Core levels after adsorption of the compounds MMe3 on β-Si₃N₄(0001) with 6.0 NH₂ and 6.0 NH per nm², changing the central atom M", "Core levels after adsorption of BMe3 on the metals, nitrides and oxides that meet in selective deposition, changing the surface"], "slab": "The slab was cut from the bulk crystal, with five atomic planes. Its lowest layers are held at the bulk's places, and their cut bonds are capped with H. Its top was annealed with the learned potential PET-MAD-S 1.6, and r²SCAN+rVV10 then chose among several forms. Here its cell has 45 Si, 69 N, 54 H, B and 3 C in all, on 1.50 nm², which makes 0.67 of the added species per nm². The crystal's own narrow channels run straight through the slab, to its held back.", "definition": "A binding energy is the energy that takes one electron out of that atom's core shell, with the other electrons relaxed and the nuclei held, as in the main line of an X-ray photoelectron spectrum (XPS). It counts from the clean face's vacuum level, with the substrate's own lines held where they are on the clean face, as spectra are aligned in practice. A measured spectrum counts from the sample's Fermi level, and so lies several eV lower, so it's the distances between the lines here, the substrate's included, that compare with one. A shift is this line less the other, so that a positive one is a higher binding energy. Its initial-state part is the change in the depth of the shell's Kohn–Sham level without a hole, and its final-state part is the rest, which is negative where the hole is better screened. Satellites, multiplets and vibrations are left out.", "method": "Plane-wave PAW DFT in VASP 6.6.1, in r²SCAN, HSE06 and PBEsol, all on that one structure, with a cutoff of 450 eV, real-space projectors, Gaussian smearing of 0.05 eV, the Γ point, and the Coulomb kernel cut off across the vacuum. The PAW files are Si_GW, N_GW, H, B and C. Each energy is the difference of two self-consistent total energies, with and without the hole (ΔSCF). The hole is spherical and has no spin, and the rest of the core is frozen. The runs have no spin. The electron leaves the slab. Our own classical correction turns the thin slab, with a hole in every cell, into a thick solid with one hole. It treats the hole as a charge in a layered dielectric (after Komsa and Pasquarello, Phys. Rev. Lett. 110, 095505, 2013), whose permittivity is the slab's own answer to a field in r²SCAN. With a hole the bands' fillings are held, with few or no empty bands, so VASP's warnings of too few bands and of their order are expected. The energy is minimised until a step gains under 3 meV, or for at most 16 steps (twice, if those still gain over 30), in PBEsol from the ground state's orbitals, and then in each other functional from the last one's. That aims at the state which grows out of the ground state, though where the hole pulls an empty level down, electrons can drift into it. Charges are Bader's, from critic2, and count the hole's own. They're only a rough guide to a shift, since a hole makes its atom's basin swell, and the border between two atoms of one element moves easily. So a species' gain of Bader electrons overstates what the hole draws from the slab, most of all where its atom is bonded to the surface. A bond here is a distance within about 0.4 Å of the sum of two covalent radii.", "scale": "The calculation gives only differences, so each functional is made to match one measured line of each element, which no shift depends on: B 1s at 199.98 eV in BCl3 gas (as given by Beach, 1985); C 1s at 290.84 eV in CH4 gas (as given by Wang and Chong, 2025); N 1s at 405.52 eV in NH3 gas (as given by Jana and Herbert, 2023); Si 2p3/2 at 107.1 eV in SiH4 gas (our estimate from the 107.3 eV that Ozaki et al., 2016 give for Si 2p, which we take for the doublet's centre).", "known_errors": "Our lab check was on OH, water and small molecules on oxides, half of them on TiO₂. r²SCAN missed 14 measured shifts between two lines of one element in one sample by 0.30 eV on average, or 11% of their mean size (HSE06 by 0.31 eV and PBEsol by 0.29 eV), and by 1.1 at most, and had the right sign in 14 of the 14 of 0.2 eV or more. It missed 4 distances between lines of unlike elements by 0.34 eV on average, or 0.16% (HSE06 by 0.26 eV and PBEsol by 0.53 eV), and by 0.5 at most. That met our own marks. It had no case like this one, with such a species on this sort of substrate, so these values' errors may be larger. On the molecules by which we chose the PAW files, r²SCAN's shifts differed on average from those of all-electron PySCF, whose whole core relaxes, by 0.10 eV for B (3%; 5 molecules; 0.12 eV in the final-state part alone), 0.05 eV for C (1%; 10 molecules; 0.03 eV in the final-state part alone), 0.04 eV for N (1%; 8 molecules; 0.02 eV in the final-state part alone) and 0.18 eV for Si (7%; 6 molecules; 0.11 eV in the final-state part alone). In tests on a few insulators and semiconductors, a line moved by 0.03 eV on average and 0.16 at most with the holes twice as far apart, at the same coverage (21 holes, in PBEsol); by 0.03 eV on average and 0.10 at most with a thicker slab (9 holes, in PBEsol); by 0.01 eV on average and 0.08 at most with a finer k-mesh (15 holes, in PBEsol); by 0.03 eV on average and 0.13 at most with a cutoff of 600 eV and exact projectors (9 holes, in r²SCAN). Between our thin slabs of one compound, the distance of the substrate's own lines from each other varies by up to about 0.4 eV (0.7 in SrTiO₃). No shift of a surface species from a free molecule was checked against measurements, and such a one also has the error of the face's vacuum level. The lines are for this coverage, and include the field of the species in the other cells. In three PBEsol tests outside metals, a quarter of the coverage moved a line by 0.14 to 0.37 eV, or 14 to 27% of the species' change to the vacuum level. A line also depends on its structure: bonds 0.02 Å shorter moved one molecule's Hf 4f by 0.22 eV.", "substrate": {"about": "Its own lines are of a hole on one atom near the clean slab's middle, which is only 4 Å under its outermost atoms, moved by their initial-state shifts to the mean of that element's atoms there.", "binding_energy_eV": {"Si 2p3/2": {"r²SCAN": 104.67, "HSE06": 104.68, "PBEsol": 104.55}, "N 1s": {"r²SCAN": 400.42, "HSE06": 400.44, "PBEsol": 400.55}}, "standard_deviation_of_those_atoms'_levels_in_r²SCAN_eV": {"Si": 0.05, "N": 0.1}, "electronic_permittivity_in_the_slab's_middle_in_r²SCAN": 4.1, "change_of_the_vacuum_level_from_the_clean_face's_in_r²SCAN_eV": 0.89}, "lines": [{"line": "B 1s", "atom": "B1", "which_is": "B in BMe3, bonded to 3 C, and to N of the surface", "atoms_like_it_with_itself": 1, "bond_lengths_ang": {"C": [1.61, 1.62, 1.63], "surface N": [1.69]}, "height_over_the_clean_face's_outermost_heavy_atom_ang": 1.7, "binding_energy_eV": {"r²SCAN": 192.22, "HSE06": 192.05, "PBEsol": 192.45}, "shifts": [{"from": "free BMe3's B bonded to 3 C", "eV": {"r²SCAN": -3.69, "HSE06": -3.79, "PBEsol": -3.71}, "initial-state_part_in_r²SCAN_eV": -1.96, "final-state_part_in_r²SCAN_eV": -1.73}], "in_r²SCAN": {"bader_charge_without_and_with_the_hole_e": [2.0, 0.34], "species'_gain_of_bader_electrons_with_the_hole": 0.44, "correction_for_the_hole's_images_already_included_eV": 2.35}}, {"line": "C 1s", "atom": "C2", "which_is": "C in BMe3, bonded to 3 H and B", "atoms_like_it_with_itself": 3, "bond_lengths_ang": {"H": [1.1, 1.1, 1.1], "B": [1.61]}, "height_over_the_clean_face's_outermost_heavy_atom_ang": 2.0, "binding_energy_eV": {"r²SCAN": 287.05, "HSE06": 287.04, "PBEsol": 287.09}, "shifts": [{"from": "free BMe3's C bonded to 3 H and B", "eV": {"r²SCAN": -2.84, "HSE06": -2.87, "PBEsol": -2.86}, "initial-state_part_in_r²SCAN_eV": -1.6, "final-state_part_in_r²SCAN_eV": -1.24}], "in_r²SCAN": {"bader_charge_without_and_with_the_hole_e": [-0.56, -1.3], "species'_gain_of_bader_electrons_with_the_hole": 0.1, "range_of_the_like_atoms'_initial-state_shifts_from_this_one_eV": [-0.02, 0.11], "correction_for_the_hole's_images_already_included_eV": 2.4}}, {"line": "N 1s", "atom": "N3", "which_is": "surface N bonded to 2 H and Si, and to B of the species", "atoms_like_it_with_itself": 1, "bond_lengths_ang": {"H": [1.02, 1.03], "Si": [1.8], "species B": [1.69]}, "hydrogen_bonds": ["donated to N, 2.01 Å from the H"], "height_over_the_clean_face's_outermost_heavy_atom_ang": 0.0, "binding_energy_eV": {"r²SCAN": 402.78, "HSE06": 402.82, "PBEsol": 402.77}, "shifts": [{"from": "the substrate's own line", "eV": {"r²SCAN": 2.36, "HSE06": 2.39, "PBEsol": 2.22}, "initial-state_part_in_r²SCAN_eV": 1.64, "final-state_part_in_r²SCAN_eV": 0.72}], "in_r²SCAN": {"bader_charge_without_and_with_the_hole_e": [-1.66, -1.48], "correction_for_the_hole's_images_already_included_eV": 2.13}}], "agreement_of_the_functionals": {"shifts_whose_sign_they_agree_on": 3, "shifts_whose_sign_they_disagree_on": 0, "their_mean_span": "0.10 eV, or 3% of the shifts' mean size"}, "clean_face's_top_atoms'_binding_energies_in_r²SCAN_eV": ["N bonded to 2 H and Si, 0.0 Å deep: 402.16", "N bonded to H and 2 Si, 1.5 Å deep: 400.95", "N bonded to 3 Si, 1.2 Å deep: 400.59", "N bonded to 3 Si, 2.9 Å deep: 400.64"], "structure": {"about": "In Å, with z along the outward normal. The atoms with lines are numbered, and the rest of the species and the slab's nearest atoms follow.", "cell_ang": [[13.158, 0.0, 0.0], [-6.579, 11.395, 0.0], [0.0, 0.0, 22.0]], "atoms": ["B1 0.00 0.00 0.00", "C2 -1.56 0.13 0.38", "N3 0.15 -0.23 -1.66", "H -2.07 0.99 -0.08", "H -1.66 0.26 1.46", "H -2.13 -0.77 0.13", "C 0.66 -1.36 0.60", "H 0.12 -2.27 0.28", "H 1.71 -1.50 0.30", "H 0.64 -1.36 1.69", "C 0.86 1.30 0.43", "H 1.92 1.23 0.12", "H 0.87 1.39 1.52", "H 0.46 2.24 0.03", "H 1.16 -0.38 -1.78", "H -0.23 -1.17 -1.85", "Si -0.35 0.74 -3.09", "H 2.06 3.12 -0.81", "H -3.23 -0.13 -1.47", "H -1.28 3.23 -0.82", "H -2.38 1.57 -2.45", "H -1.25 -4.21 -0.81", "H -4.68 -0.62 -0.83", "H 2.96 0.50 -2.31", "H 1.07 -2.69 -2.51", "N -4.19 -0.35 -1.68", "N 0.30 -2.59 -3.16", "N 0.31 2.31 -2.93", "N 0.07 -0.12 -4.53", "N -2.04 0.89 -3.13", "N 2.48 3.43 -1.67", "H 1.92 -4.38 -0.83", "H -2.40 -3.25 -1.53", "N -1.74 3.56 -1.66", "H 4.60 0.77 -1.27", "N 2.69 0.97 -3.16", "N -1.75 -4.01 -1.67", "Si 0.78 -1.71 -4.55"]}, "run_times": ["the ground state of a slab in VASP, in PBEsol and then r²SCAN and then HSE06, with its answer to a field (172 atoms): 1,484 s on 16 vCPUs (Intel Xeon).", "a core hole of a slab in VASP, in PBEsol and then r²SCAN and then HSE06, 3 runs (172 atoms): 680 to 878 s each on 16 vCPUs (AMD EPYC, Intel Xeon)."]}